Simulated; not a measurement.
{"formula": "Ba5Co4MnO14", "space_group": "P2_1", "property": "orbital make-up of the electronic states", "method": {"name": "r²SCAN+U (U = 2.3 eV on Co and 1.7 eV on Mn), with Löwdin's projections of the states", "program": "our DFT code", "known_error": "In our tests on eleven compounds of Cr to Ni, VASP's U, which acts on other orbitals than our DFT code's, gave the d states 1 to 9 points more of the valence edge, in one made the lowest empty state another band's, and moved the d states' centre up by up to 0.4 eV and the anion's p down by up to 0.6 in the five where those were compared, while another choice of orbitals often changes a share by 10 to 60% of itself."}, "notes": ["Our DFT code projects the states on free atoms' orbitals, made orthogonal by Löwdin's method, and our own script averages over energy, so counts and shares are approximate.", "A shell's centre is the mean energy of the middle 80% of its filled states, over all its element's atoms, and its marks are the means around their 10% and 90% points. Its count includes its share of the bonds, so a formally empty shell has one too.", "What a shell has below the lowest energy that is counted, as in the 2s bands of N, O and F, is left out, so its count can be short.", "Energies are from the valence-band top, and states are counted down to −12 eV, or −17 for Ba 5p. A shell may have gaps between its marks, so its centre is a mean and needn't be a level. Weight in a distant band can pull a mark far out, and the centre too.", "The U lowers the filled states of the shell that it acts on and raises the empty ones, so these figures depend on its size.", "The shares of the highest filled and the lowest empty state are means over any states that are degenerate with them. Those within 0.3 eV can differ, since a flatter band nearby can outweigh that state.", "The rest of the states lies in shells that aren't named, such as most elements' outer s, or in no orbital, as between the atoms. Most metals' empty p shells aren't projected on, so their neighbours' counts and shares take in part of that weight.", "The empty d shell of Ba is projected on for the shares, and not for the counts.", "The d shell of Ba is wide enough to take in part of the neighbours' states, so its weight in the filled states can be too high.", "These states are calculated without spin–orbit coupling, which would split Ba 5p.", "The remaining notes are on the crystal's structure and ground state.", "In our tests on oxides, the gap in r²SCAN with a U missed measured ones by 0.5 eV on average, and was about as often too wide as too narrow.", "r²SCAN+U can choose the wrong magnetic order, or give one to a crystal that really has none."], "caution": "The crystal's structure or ground state is in some doubt; see the notes after the results.", "values": {"filled_shells": {"Ba 5p": {"electrons_per_atom": 5.9, "centre_eV": -11.15, "lower_mark_eV": -11.6, "upper_mark_eV": -9.8}, "Co 3d": {"electrons_per_atom": 7.0, "centre_eV": -3.81, "lower_mark_eV": -7.2, "upper_mark_eV": -0.6}, "Mn 3d": {"electrons_per_atom": 4.8, "centre_eV": -4.39, "lower_mark_eV": -5.9, "upper_mark_eV": -1.7}, "O 2p": {"electrons_per_atom": 5.1, "centre_eV": -2.8, "lower_mark_eV": -5.5, "upper_mark_eV": -0.9}}, "shares_within_0.3_eV_of_the_valence_band_top_percent": {"O 2p": 47, "Co 3d": 47, "Ba 5d": 3, "Mn 3d": 1, "the rest": 2}, "shares_within_0.3_eV_of_the_conduction_band_bottom_percent": {"Co 3d": 62, "O 2p": 31, "Mn 3d": 3, "Ba 5d": 2, "the rest": 2}, "shares_of_the_highest_filled_state_percent": {"O 2p": 54, "Co 3d": 41, "Ba 5d": 1, "Mn 3d": 1, "the rest": 2}, "shares_of_the_lowest_empty_state_percent": {"Co 3d": 62, "O 2p": 26, "Mn 3d": 6, "Ba 5d": 2, "the rest": 3}, "other_spins_edge_below_the_valence_band_top_eV": 0.12, "other_spins_edge_above_the_conduction_band_bottom_eV": 1.84, "top_and_bottom_have_opposite_spins": false}, "structure": {"cell": {"a": 9.826, "b": 5.675, "c": 11.912, "beta": 90.03}, "sites": [["Ba", "2a", 0.0781, 0, 0.2276], ["Ba", "2a", 0.0863, 0.997, 0.5766], ["Ba", "2a", 0.2521, 0.5189, 0.9981], ["Ba", "2a", 0.4121, 0.0012, 0.7699], ["Ba", "2a", 0.4195, 0.998, 0.423], ["Co", "2a", 0.0839, 0.9994, 0.861], ["Co", "2a", 0.2498, 0.4975, 0.4996], ["Co", "2a", 0.2504, 0.4987, 0.7068], ["Co", "2a", 0.4171, 0.0013, 0.1397], ["Mn", "2a", 0.2498, 0.4995, 0.2923], ["O", "2a", 0.0863, 0.9735, 0.0061], ["O", "2a", 0.0897, 0.5035, 0.1947], ["O", "2a", 0.1033, 0.4969, 0.6032], ["O", "2a", 0.1683, 0.7495, 0.7993], ["O", "2a", 0.1693, 0.2611, 0.8096], ["O", "2a", 0.1761, 0.7185, 0.3928], ["O", "2a", 0.1767, 0.2775, 0.3915], ["O", "2a", 0.3236, 0.2771, 0.6032], ["O", "2a", 0.3243, 0.7188, 0.602], ["O", "2a", 0.3295, 0.2629, 0.1923], ["O", "2a", 0.3306, 0.7463, 0.1987], ["O", "2a", 0.397, 0.4974, 0.3923], ["O", "2a", 0.4134, 0.5049, 0.8033], ["O", "2a", 0.4197, 0.9814, 0.9943]], "relaxed_in": "r²SCAN+U (U = 2.3 eV on Co and 1.7 eV on Mn)", "starting_structure": "a calculated one from the Materials Project"}, "ground_state": {"method": "r²SCAN+U", "program": "our DFT code", "energy_above_hull_meV_per_atom": 14, "magnetic_order": "ferrimagnetic", "kind_of_order_is_decided_in_this_method": false}, "notes_on_the_results": {"notes": ["The highest energy at which Ba 5p holds most of the states is −10.67 eV, and the next band begins 3.05 eV above that.", "The remaining notes are on the crystal's structure and ground state.", "The crystal's relaxation began in space group P2_1/m with 48 atoms in the primitive cell, and didn't keep that symmetry.", "Started from a learned potential's guess instead, DFT relaxes the crystal into another form, with space group P2_1 and 13.84 Å³ per atom, which is 6 meV per atom lower, and which the energy above the hull doesn't count.", "The magnetic order is undecided, since the lowest states are too close to rank with confidence.", "The gap depends on the order: in r²SCAN+U and on the same k-points, another state, with opposed spins and no net moment, has a gap that is 0.07 eV wider."]}, "run_times": {"this_property": ["Our DFT code, r²SCAN+U single point with density of states, 2 runs (48 atoms, 45 k-points, 300-point k-mesh for the density of states, spin-polarised): 15 to 26 min each on 16 vCPUs.", "Of these, the runs added for the analysis of the shells (methods run: r²SCAN+U) used 7.0 vCPU-hours.", "Of these, the runs added for the analysis of the band edges (methods run: r²SCAN+U) used 3.9 vCPU-hours.", "A calculation may also rest on runs that weren't added for it."]}}